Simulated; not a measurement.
{"formula": "CoOF3", "space_group": "C2/m", "property": "band gap and magnetic moments under pressure", "method": {"name": "r²SCAN+U+rVV10 (U = 2.3 eV on Co), from cells of slightly less and more volume with the shape and atoms relaxed, at 0 K", "program": "dft", "known_error": "In our tests of r²SCAN on nine mostly stiff crystals without moments, the gap's dE/d ln V was on average 1.0 eV from the measured one and its dE/dP 7 meV per GPa, though a soft crystal's error per GPa can be many times that, and those tests say nothing of a magnet's slopes."}, "notes": ["Its molecules, chains or layers are only weakly bound to one another, so the modulus, and any slope per GPa, is rough.", "The remaining notes are on the crystal's structure and ground state.", "A non-collinear magnetic order, of which none was calculated, may be lower.", "In our tests on five chlorides and bromides, the gap in r²SCAN with a U was up to 1.5 eV too narrow. We have tested no fluoride, whose gap may be several eV too narrow.", "r²SCAN+U+rVV10 can choose the wrong magnetic order, or give one to a crystal that really has none."], "caution": "Some of these results are doubtful; see the notes after them.", "values": {"gap_slope_with_pressure_meV_per_GPa": 32.9, "gap_slope_with_log_volume_eV": -1.02, "least_direct_gap_slope_with_log_volume_eV": -0.92, "log_moment_slope_with_log_volume": 0.03, "hydrostatic_bulk_modulus_GPa": 31.0}, "structure": {"cell": {"a": 9.242, "b": 5.518, "c": 4.82, "beta": 108.19}, "sites": [["Co", "4i", 0.1682, 0, 0.493], ["O", "4i", 0.4507, 0, 0.3834], ["F", "4i", 0.0485, 0, 0.7512], ["F", "8j", 0.1911, 0.2647, 0.2537]], "relaxed_in": "r²SCAN+U+rVV10 (U = 2.3 eV on Co)", "starting_structure": "a calculated one from the Alexandria database"}, "ground_state": {"method": "r²SCAN+U+rVV10", "program": "dft", "energy_above_hull_meV_per_atom": 138, "band_gap_eV": 1.15, "magnetic_order": "antiferromagnetic", "kind_of_order_is_decided_in_this_method": false}, "notes_on_the_results": {"notes": ["With 2% less and more volume (steps of 0.02 in ln V), and the shape and atoms relaxed, in the same magnetic order, the pressure changes by +0.70 and −0.54 GPa, which is a bulk modulus of 31.0 GPa. Each 1% of volume changes a by 0.14%, b by 0.04% and c by 0.73%, and the angles too.", "The r²SCAN+U+rVV10 gap changes by +21 meV when squeezed and by −20 meV when stretched, so dE/d ln V is −1.02 eV and dE/dP is 32.9 meV per GPa.", "The least direct gap changes by +19 meV when squeezed and by −18 meV when stretched, so its dE/d ln V is −0.92 eV and its dE/dP is 29.5 meV per GPa.", "The integral of the spin density's size, which is 0.95 μB per atom, changes by −0.06% when squeezed and by +0.05% when stretched, so d ln m/d ln V is 0.03.", "A slope of under 1 eV in the volume is within the method's error, so even its sign is unsure.", "The remaining notes are on the crystal's structure and ground state.", "The crystal holds O₂ or O₃ units that are hardly reduced. They gain from oxygen's fitted energy without having reacted, so it looks more stable than it is."]}, "run_times": {"this_property": ["r²SCAN+U+rVV10 relaxation in a fixed cell, 7 runs (20 atoms, 168 k-points, spin-polarised): from 11 s (1 step) to 89 s (5 steps) on 16 vCPUs, summing to 4.8 min.", "r²SCAN+U+rVV10 single point with band energies, 3 runs (20 atoms, 168 k-points, bands at 70 k-points, spin-polarised): 12 to 20 s each on 16 vCPUs, summing to 49 s.", "Together these used 91 vCPU-minutes."]}}